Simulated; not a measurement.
{"formula": "Mg5Ta3N8", "space_group": "R-3m", "property": "orbital make-up of the electronic states", "method": {"name": "r²SCAN, with Löwdin's projections of the states", "program": "our DFT code", "known_error": "In our tests on 61 crystals, our DFT code and VASP agreed within 0.05 eV on a centre and 1 point on a share nine times in ten, but another choice of orbitals often changes a share by 10 to 60% of itself, and typically moves a centre by 0.1 eV, or by 0.3 for an early metal's d and 0.7 for a metal's p."}, "notes": ["Our DFT code projects the states on free atoms' orbitals, made orthogonal by Löwdin's method, and our own script averages over energy, so counts and shares are approximate.", "A shell's centre is the mean energy of the middle 80% of its filled states, over all its element's atoms, and its marks are the means around their 10% and 90% points. Its count includes its share of the bonds, so a formally empty shell has one too.", "What a shell has below the lowest energy that is counted, as in the 2s bands of N, O and F, is left out, so its count can be short.", "Energies are from the Fermi level, and states are counted down to −12 eV. A shell may have gaps between its marks, so its centre is a mean and needn't be a level. Weight in a distant band can pull a mark far out, and the centre too.", "Densities of states are of both spins, and are converged to about 5%, except beside narrow peaks and in dips. Those at the Fermi level are averaged over about 0.1 eV, so beside a steep edge they take in its tail.", "The rest of the states lies in shells that aren't named, such as most elements' outer s, or in no orbital, as between the atoms. Most metals' empty p shells aren't projected on, so their neighbours' counts and shares take in part of that weight.", "These states are calculated without spin–orbit coupling, which would split Ta 5d."], "structure": {"cell": {"a": 6.152, "c": 15.166}, "sites": [["Mg", "3a", 0, 0, 0], ["Mg", "3b", 0, 0, 0.5], ["Mg", "9d", 0.5, 0, 0.5], ["Ta", "9e", 0.5, 0, 0], ["N", "6c", 0, 0, 0.2537], ["N", "18h", 0.1614, 0.8386, 0.5884]], "relaxed_in": "r²SCAN", "starting_structure": "a calculated one from the Alexandria database"}, "values": {"filled_shells": {"Ta 5d": {"electrons_per_atom": 2.8, "centre_eV": -5.47, "lower_mark_eV": -7.4, "upper_mark_eV": -2.0}, "N 2p": {"electrons_per_atom": 4.5, "centre_eV": -4.55, "lower_mark_eV": -7.0, "upper_mark_eV": -2.5}}, "states_at_the_fermi_level_per_eV_per_atom": 0.16, "mean_states_per_eV_per_atom_in_ranges_from_the_fermi_level": {"−1.5 to 0 eV": 0.042, "−0.3 to 0 eV": 0.13, "0 to 0.3 eV": 0.2, "0 to 1.5 eV": 0.2}, "shares_at_the_fermi_level_percent": {"Ta 5d": 66, "N 2p": 25, "the rest": 9}, "states_at_the_fermi_level_per_eV_per_atom_of_its_element": {"Ta 5d": 0.55, "N 2p": 0.079}}, "ground_state": {"method": "r²SCAN", "program": "our DFT code", "energy_above_hull_meV_per_atom": 36, "magnetic_order": "none"}, "notes_on_the_results": {"notes": ["Within 1.5 eV of the Fermi level the density of states, per eV and atom and averaged over about 0.1 eV, is highest (0.28) at the upper end of that range. Unaveraged, it is under 0.002, as in a gap or a very light band, from about −1.74 to −0.74 eV."]}, "run_times": {"this_property": ["Our DFT code, r²SCAN single point with density of states (16 atoms, 7×7×7 k-mesh, 13×13×13 k-mesh for the density of states): 16 s on 16 vCPUs (AMD EPYC)."]}}